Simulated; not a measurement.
{"formula": "V6CrSi", "space_group": "Pm-3", "property": "relaxed structure and formation energy", "method": {"name": "r²SCAN", "program": "dft", "known_error": "On magnetic metals in our tests, it missed measured formation enthalpies by 0.08 eV per atom and volumes by 2% on average. Its competing phases and elements may have used one too. Put on one zero, their energies agreed within 0.13 meV per atom in nine of ten, but about one magnetic run in fifty ended in another state."}, "notes": ["A learned potential took the relaxation's first steps, and DFT finished it. No distortion of lower symmetry was looked for, except any that an order of spins or orbitals brings, so the crystal may be unstable against one.", "The hull is built from a list of measured and predicted phases of these elements, in the same method. Most of those were relaxed by a learned potential and then loosely by DFT, which in a few left the potential's cell as it was.", "In our tests the cohesive energies of 22 transition metals missed by 0.4 eV per atom on average, and a compound carries its elements' errors in proportion.", "The states at the Fermi level are averaged over about 0.1 eV.", "The formation energy is relative to bcc V, antiferromagnetic bcc Cr and diamond Si.", "Our list of phases has no other structure of this formula, so none was compared.", "r²SCAN puts the magnetic metals Cr, Fe and Co too low in energy beside many of their compounds, so one that has been made can seem unstable, most of all where that element is among its competing phases. In our tests, the formation energies of CoSb, Co₂P, Zr₂Co, HfCo₂, FeGe, FeSi and Cr₃Si lay about 0.1 to 0.2 eV per atom above measured ones, but those of Pt's alloys with Cr or Fe (CrPt₃, FePt, FePt₃ and Fe₃Pt) lay about as far below.", "r²SCAN can give a metal moments that are too large, or that the real one lacks, and can choose the wrong order."], "structure": {"cell": {"a": 4.692}, "sites": [["V", "6f", 0.2471, 0, 0.5], ["Cr", "1a", 0, 0, 0], ["Si", "1b", 0.5, 0.5, 0.5]], "relaxed_in": "r²SCAN", "before_relaxation": {"source": "a calculated one from the Alexandria database", "space_group": "Pm-3", "cell": {"a": 4.704}, "sites": [["V", "6f", 0.2465, 0, 0.5], ["Cr", "1a", 0, 0, 0], ["Si", "1b", 0.5, 0.5, 0.5]]}}, "values": {"formation_energy_eV_per_atom": -0.239, "energy_above_hull_meV_per_atom": 24, "cohesive_energy_eV_per_atom": 4.76, "band_gap_eV": 0.0, "states_at_fermi_level_per_eV_per_atom": 0.53, "unenhanced_sommerfeld_coefficient_mJ_per_K2_per_mol_of_atoms": 1.25, "density_g_per_cm3": 6.2, "volume_Å3_per_atom": 12.91, "magnetic_order": "ferrimagnetic", "kind_of_order_is_decided_in_this_method": true, "net_moment_μB_per_formula_unit": 0.18, "dimensions_of_bonding": 3, "is_polar": false, "nearest_neighbours_Å": {"V–V": 2.32, "V–Cr": 2.62, "V–Si": 2.63}, "neighbours": {"V": "10 V (1 at 2.32, 1 at 2.37 and 8 at 2.87 Å), 2 Cr at 2.62 Å and 2 Si at 2.63 Å", "Cr": "12 V at 2.62 Å [icosahedron]", "Si": "12 V at 2.63 Å [icosahedron]"}, "lowest_mixture_of_other_formulas": [{"formula": "V13Si3", "space_group": "Fm-3", "share_of_atoms": 0.667, "formation_energy_eV_per_atom": -0.395, "structure_is_from": "our own calculations"}, {"formula": "V", "share_of_atoms": 0.208}, {"formula": "Cr", "share_of_atoms": 0.125}], "energy_above_that_mixture_meV_per_atom": 24}, "notes_on_the_results": {"notes": ["The relaxed crystal is itself among the listed phases, one from Alexandria."]}, "run_times": {"relaxation_and_ground_state": ["The learned potential PET-OMat, first guess at the structure, which DFT may not use (8 atoms): 11 s on 4 vCPUs (Intel Xeon).", "r²SCAN single point, 11 runs (8 atoms): from 8 s (432 k-points, light settings) to 26 s (432 k-points, spin-polarised, light settings) on 4 vCPUs (AMD EPYC), summing to 2.7 min.", "r²SCAN single point, 4 runs (16 atoms, spin-polarised, light settings): from 10 s (6×6×6 k-mesh) to 16 s (216 k-points) on 16 vCPUs (AMD EPYC), summing to 56 s.", "r²SCAN relaxation (8 atoms, 432 k-points, spin-polarised, 5 steps): 10 s on 16 vCPUs (AMD EPYC).", "r²SCAN relaxation (8 atoms, 432 k-points, 6 steps): 15 s on 4 vCPUs (AMD EPYC).", "r²SCAN single point, 2 runs (8 atoms, 432 k-points, spin-polarised, light settings): 30 to 62 s each on 4 vCPUs (AMD EPYC).", "r²SCAN single point, 2 runs (16 atoms, spin-polarised): 34 s (216 k-points, light settings) and 60 s (432 k-points) on 16 vCPUs (AMD EPYC).", "r²SCAN relaxation, 2 runs (16 atoms, 180 k-points, spin-polarised, 5 steps): 90 to 91 s each on 16 vCPUs (AMD EPYC).", "r²SCAN single point with band energies (8 atoms, 864 k-points, bands at 121 k-points, spin-polarised): 12 s on 16 vCPUs (AMD EPYC).", "Together these used 1.9 vCPU-hours."]}}